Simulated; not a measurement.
{"formula": "Rb2N2Cl", "space_group": "C2/m", "property": "effective masses", "method": {"name": "r²SCAN+rVV10 without spin–orbit coupling or phonons, as the bare bands' conductivity masses, averaged over each edge's carriers at 300 K", "program": "The DFT code and BoltzTraP2 26.3.1", "known_error": "We have no test on magnets, whose masses depend strongly on the functional."}, "notes": ["A carrier's mass is the harmonic mean over directions.", "The distance to the next band is the least at one k-point, among the states within 0.1 eV of the edge.", "The masses are averaged over magnetic domains.", "The moments are held in their order, which a real crystal may have lost at 300 K. Another order, even of nearly the same energy, can halve or double a heavy mass.", "The remaining notes are on the crystal's structure and ground state.", "r²SCAN+rVV10 can choose the wrong magnetic order, or give one to a crystal that really has none."], "caution": "Some of these results are doubtful; see the notes after them.", "values": {"electron_mass_mₑ": 2.6, "electron_masses_by_direction_mₑ": {"at 2° from a": 1.3, "along b": 3.2, "at 2° from the normal to the ab plane": 23}, "electron_density_of_states_mass_mₑ": 5.5, "effective_density_of_conduction_states_at_300_K_per_cm3": 3.3e+20, "distance_to_the_next_conduction_band_of_its_spin_eV": 0.13, "hole_mass_mₑ": 2.3, "hole_masses_by_direction_mₑ": {"at 2° from a": 1.3, "along b": 2.0, "at 2° from the normal to the ab plane": 12}, "hole_density_of_states_mass_mₑ": 4.8, "effective_density_of_valence_states_at_300_K_per_cm3": 2.6e+20, "distance_to_the_next_valence_band_of_its_spin_eV": "over 3"}, "structure": {"cell": {"a": 7.846, "b": 4.578, "c": 8.231, "beta": 114.55}, "sites": [["Rb", "4i", 0.2255, 0, 0.7431], ["N", "4i", 0.4542, 0, 0.5407], ["Cl", "2a", 0, 0, 0]], "relaxed_in": "r²SCAN+rVV10", "starting_structure": "a calculated one from the Alexandria database"}, "ground_state": {"method": "r²SCAN+rVV10", "program": "dft", "energy_above_hull_meV_per_atom": 13, "magnetic_order": "antiferromagnetic"}, "notes_on_the_results": {"notes": ["Holes: 1.33 mₑ at 2° from a, 2.03 along b and 11.6 at 2° from the normal to the ab plane, with a harmonic mean of 2.25. Their density-of-states mass, with all bands and valleys, is 4.79 mₑ. At the edge's own wavevector, the next band of its spin lies 4.65 eV lower. Among the states within 0.1 eV of the edge, that vertical distance falls to about 4.49 eV.", "The gap of these bands, 0.33 eV, is well under HSE06's, 1.45, so their edges may be other states than the real ones, or have other shapes.", "The magnetic cell is twice as large as the crystal's primitive cell. That folds the bands, so the next band can be the same one, brought from another wavevector.", "The remaining notes are on the crystal's structure and ground state.", "In its magnetic order, a distortion strains the crystal by up to 0.5%, which is averaged out in the structure that is given.", "In r²SCAN+rVV10, a gap as narrow as this crystal's is often half the real one, or less."]}, "run_times": {"this_property": ["r²SCAN+rVV10 single point with band energies, 6 runs (10 atoms, 360 k-points, spin-polarised): from 25 s (bands at 2 k-points) to 48 s (bands at 320 k-points) on 16 vCPUs (Intel Xeon), summing to 3.7 min.", "BoltzTraP2, band interpolation and Boltzmann transport (10 atoms, 6 bands, 615 irreducible k-points): 6 s on 4 vCPUs (AMD EPYC).", "Together these used 59 vCPU-minutes."]}}